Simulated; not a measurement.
{"title": "SiH₄(g) → SiH₃* + H*, at the two atoms of one dimer (bare Ga and bare P) on GaP(001)-2×4 with mixed dimers", "sort": "dissociative adsorption", "process": "epitaxy on GaP from the vapour, or its doping, pretreatment or contamination", "equation": "SiH₄(g) → SiH₃* + H*", "surface": "GaP(001)-2×4 with mixed dimers: one Ga–P dimer on a whole layer of paired Ga atoms. It is clean. The site is the two atoms of one dimer (Ga and P), which are bare. In the equation, * marks a group on the surface.", "molecules": ["silane"], "series": [{"series": "dissociative adsorption, as the crystal changes (reaction: SiH₄(g) → SiH₃* + H*; face: (001)-2×4 with mixed dimers; cover of the other sites: none; site: the two atoms of one dimer)", "what_changes": "the crystal", "here": "GaP, at the two atoms of one dimer (bare Ga and bare P)"}, {"series": "dissociative adsorption, as the reaction changes (crystal: GaP; face: (001)-2×4 with mixed dimers; cover of the other sites: none; at the two atoms of one dimer (bare Ga and bare P))", "what_changes": "the reaction", "here": "SiH₄(g) → SiH₃* + H*"}, {"series": "dissociative adsorption, as the face changes (reaction: SiH₄(g) → SiH₃* + H*; crystal: GaP; cover of the other sites: none)", "what_changes": "the face", "here": "(001)-2×4 with mixed dimers, at the two atoms of one dimer (bare Ga and bare P)"}], "method": {"slab": "The slab has 7 atomic layers, and was built at the bulk's r²SCAN+rVV10 lattice constants. Its lowest two layers are held, as is the underside's ending of H on three dangling bonds in four. The top's reconstruction and cover were chosen, and weren't tested against others. For this record DFT relaxed all but the 56 held atoms of the slab's 124 (Ga₅₀P₅₀H₂₄), in a periodic cell of 15.38 by 15.38 Å at 90° (2.36 nm²) that is 25 Å high.", "dft": "Plane-wave PAW DFT in our DFT code, with a cutoff of 510 eV (around which the plane waves fade out), the single k-point (0.25, 0.25), Gaussian smearing of 0.02 eV and a dipole correction. Each gas is one molecule in a box, at the same cutoff. Structures were converged on r²SCAN+rVV10's own forces, to 0.03 eV/Å unless a doubt says otherwise, by our optimiser, in which a learned potential only chooses the next point. Each energy is then a single point with a search for lower electronic states, magnetic ones included. The values in HSE06-D3(BJ), rev-vdW-DF2, RPBE and ωB97M-V are such single points on r²SCAN+rVV10's structures, and not those methods' own minima or saddles. RPBE has no dispersion term, so can put a state that dispersion binds, as it does a large adsorbed molecule, far too high.", "search": "Paths were searched with the potential PET-MAD (PET-MAD-S 1.6, learned from r²SCAN without spin), with D3(BJ) added. From 2 choices of reacting atoms it relaxed 115 poses with the bonds half made, tried to climb from 20 of them to saddles, and drove the bonds from 10 other starts, and found 17 paths, repeats included. The choices were of these sorts: SiH₃ goes to the Ga atom and H to the P atom; SiH₃ goes to the P atom and H to the Ga atom. 3 of the lowest paths were then tried in DFT. The record gives one that runs downhill from the gas if there is one, and otherwise the lowest, preferring those without side reactions. Each saddle has a negative curvature in DFT, and was followed down on both sides. A lower path, or another reaction altogether, may exist. Any barrier between the gas and the path's start wasn't searched for in DFT.", "zero_point_terms": "They are harmonic, from the vibrations of 11 atoms at and around the reacting bonds, with all the others held. Each is for r²SCAN+rVV10's own states, and needn't suit a method whose value is between others.", "warnings": "The optimiser's points go through the program's interface for dynamics, which can warn of a trajectory's energy whenever the search jumps to an unrelated structure. A real change of electronic state at a given structure shows against its single point, and is then listed as a doubt."}, "known_errors": ["This sort of step missed our check against measurements. Against 3 measured activation energies of hydrides' and HCl's sticking on Si(001) and Ge(001), with zero-point terms added and the lowest of our mechanisms for each, r²SCAN+rVV10 was off by 0.33 eV on average (98% of their mean size), and too low in each. On the same structures the error was 0.26 eV (77%) in HSE06-D3(BJ), 0.21 eV (62%) in rev-vdW-DF2, 0.19 eV (57%) in RPBE. An apparent activation energy of sticking is only a rough measure of the saddle's energy from the gas.", "In 94 random steps of this kind, a second search with two to four times the tries found a path more than 0.1 eV lower, or one with no barrier, in 6, where barriers averaged 1.0 eV. Six slower ones hadn't ended, and neither search can find a mechanism that wasn't among its routes.", "On our structures, mostly of non-metals, VASP's single points repeated 133 of r²SCAN+rVV10's barriers to 0.008 eV on average (1% of their mean size), and 159 reaction energies to 0.012 eV (1%). A finer k-mesh moved such values by under 0.01 eV on average (under 1%), and by 0.17 eV at most.", "Energies are electronic ones, extrapolated to no smearing, with no zero-point, thermal or entropy terms and no spin–orbit coupling. They hold for this slab and coverage, and the slab's size wasn't varied for this case."], "reacting_bonds": {"site_and_mechanism": "SiH₃ goes to the P atom and H to the Ga atom", "bonds_to_form": ["Si125–P3", "H126–Ga2"], "bonds_to_break": ["Si125–H126"]}, "outcome": "One saddle was found on the path.", "values": [{"quantity": "barrier", "definition": "The energy of the saddle less that of the path's start.", "eV": {"r²SCAN+rVV10": 0.59, "HSE06-D3(BJ)": 0.58, "rev-vdW-DF2": 0.67, "RPBE": 0.71, "ωB97M-V": 0.81}, "agreement": "The slab's 4 methods with dispersion span 0.23 eV, or 39% of r²SCAN+rVV10's value.", "zero_point_term_to_add_eV": {"r²SCAN+rVV10": -0.03}}, {"quantity": "saddle's energy from the gas", "definition": "The energy of the saddle less that of the reactants apart. It's negative where the saddle lies below the gas's level.", "eV": {"r²SCAN+rVV10": 0.34, "HSE06-D3(BJ)": 0.28, "rev-vdW-DF2": 0.48, "RPBE": 0.76, "ωB97M-V": 0.56}, "agreement": "The slab's 4 methods with dispersion agree on the sign, and span 0.28 eV, or 82% of r²SCAN+rVV10's value. RPBE, without dispersion, has the same sign as r²SCAN+rVV10.", "zero_point_term_to_add_eV": {"r²SCAN+rVV10": 0.01}}, {"quantity": "reverse barrier", "definition": "The energy of the saddle less that of the path's end.", "eV": {"r²SCAN+rVV10": 1.26, "HSE06-D3(BJ)": 1.31, "rev-vdW-DF2": 1.23, "RPBE": 1.18, "ωB97M-V": 1.46}, "agreement": "The slab's 4 methods with dispersion span 0.23 eV, or 18% of r²SCAN+rVV10's value.", "zero_point_term_to_add_eV": {"r²SCAN+rVV10": -0.02}}, {"quantity": "largest rise", "definition": "Each method's own largest rise from one state to a later one, between the reactants and the products, among the states that it calculated. In r²SCAN+rVV10 it's from the path's start to the saddle.", "eV": {"r²SCAN+rVV10": 0.59, "HSE06-D3(BJ)": 0.58, "rev-vdW-DF2": 0.67, "RPBE": 0.76, "ωB97M-V": 0.81}, "agreement": "The slab's 4 methods with dispersion span 0.23 eV, or 39% of r²SCAN+rVV10's value.", "zero_point_term_to_add_eV": {"r²SCAN+rVV10": -0.03}}, {"quantity": "adsorption energy", "definition": "The energy of the path's start less that of the reactants apart. It's negative where the gas binds, before it reacts. Only places near the reacting sites were searched.", "eV": {"r²SCAN+rVV10": -0.25, "HSE06-D3(BJ)": -0.3, "rev-vdW-DF2": -0.19, "RPBE": 0.05, "ωB97M-V": -0.25}, "agreement": "The slab's 4 methods with dispersion agree on the sign, and span 0.11 eV, or 44% of r²SCAN+rVV10's value. RPBE, without dispersion, has the opposite sign to r²SCAN+rVV10.", "zero_point_term_to_add_eV": {"r²SCAN+rVV10": 0.04}}, {"quantity": "reaction energy", "definition": "The energy of the path's end less that of the reactants apart. It's negative where the step releases energy. The product is the minimum in which this path ends, and may not be the lowest.", "eV": {"r²SCAN+rVV10": -0.91, "HSE06-D3(BJ)": -1.03, "rev-vdW-DF2": -0.75, "RPBE": -0.42, "ωB97M-V": -0.9}, "agreement": "The slab's 4 methods with dispersion agree on the sign, and span 0.28 eV, or 31% of r²SCAN+rVV10's value. RPBE, without dispersion, has the same sign as r²SCAN+rVV10.", "zero_point_term_to_add_eV": {"r²SCAN+rVV10": 0.03}}], "rate_constants": {"about": "log₁₀ of rates in s⁻¹ over one saddle at one site, by harmonic transition-state theory. Each takes its method's energies, and r²SCAN+rVV10's quantum vibrations of the atoms that the zero-point terms cover, with those under 50 cm⁻¹ raised to that. The spread is that of the methods with dispersion. It isn't the whole error, since tunnelling, other paths, anharmonic motion and the other atoms' entropy are left out. None is given where a barrier is too low for the theory, or from a molecule that the method binds by under 3kT. They haven't been checked against measurements, and aren't rates of growth or etching.", "tables": [{"of": "From the gas over the saddle. It's for a free site and an ideal gas at 1 Torr, and holds while adsorbed molecules mostly desorb again. None is given where they would mostly fill the site.", "rates": [{"celsius": 400, "log10_per_second": {"r²SCAN+rVV10": -0.1, "HSE06-D3(BJ)": 0.4, "rev-vdW-DF2": -1.1, "RPBE": -3.2, "ωB97M-V": -1.7}, "spread_in_decades": 2.1}, {"celsius": 550, "log10_per_second": {"r²SCAN+rVV10": 0.5, "HSE06-D3(BJ)": 0.9, "rev-vdW-DF2": -0.3, "RPBE": -2.0, "ωB97M-V": -0.8}, "spread_in_decades": 1.7}, {"celsius": 700, "log10_per_second": {"r²SCAN+rVV10": 0.9, "HSE06-D3(BJ)": 1.3, "rev-vdW-DF2": 0.2, "RPBE": -1.2, "ωB97M-V": -0.2}, "spread_in_decades": 1.5}]}, {"of": "From the path's start over the saddle. The molecule can desorb instead, so this doesn't rank gases by how readily they react.", "rates": [{"celsius": 400, "log10_per_second": {"r²SCAN+rVV10": 7.4, "HSE06-D3(BJ)": 7.5, "rev-vdW-DF2": null, "RPBE": null, "ωB97M-V": 5.9}}, {"celsius": 550, "log10_per_second": {"r²SCAN+rVV10": 8.2, "HSE06-D3(BJ)": 8.3, "rev-vdW-DF2": null, "RPBE": null, "ωB97M-V": null}}, {"celsius": 700, "log10_per_second": {"r²SCAN+rVV10": null, "HSE06-D3(BJ)": 8.8, "rev-vdW-DF2": null, "RPBE": null, "ωB97M-V": null}}]}, {"of": "Backwards from the path's end over the saddle.", "rates": [{"celsius": 400, "log10_per_second": {"r²SCAN+rVV10": 3.1, "HSE06-D3(BJ)": 2.7, "rev-vdW-DF2": 3.3, "RPBE": 3.7, "ωB97M-V": 1.6}, "spread_in_decades": 1.7}, {"celsius": 550, "log10_per_second": {"r²SCAN+rVV10": 4.8, "HSE06-D3(BJ)": 4.5, "rev-vdW-DF2": 5.0, "RPBE": 5.3, "ωB97M-V": 3.6}, "spread_in_decades": 1.4}, {"celsius": 700, "log10_per_second": {"r²SCAN+rVV10": 6.0, "HSE06-D3(BJ)": 5.7, "rev-vdW-DF2": 6.1, "RPBE": 6.4, "ωB97M-V": 4.9}, "spread_in_decades": 1.2}]}]}, "states": {"about": "All of these are r²SCAN+rVV10's, unless a key names another method. An atom's number is its place in the cell, and a bonded neighbour is any atom within about 1.3 times the sum of the covalent radii, which at a saddle can be a mere contact. Energies count from the surface before the step, with any arriving gas far away. An imaginary wavenumber is from DFT's curvature along a direction that the optimiser's model gave, so its size is a lower limit. Stiff vibrations are the harmonic ones above 1300 cm⁻¹, of the atoms around the reacting bonds alone. A slab's gap and edges are those of the whole thin slab at its k-points, surface states and underside included, so they aren't the material's own. Those points omit Γ, so they can overstate even the slab's gap, and serve only to compare states. Where a molecule has no bound empty level, its LUMO is a state of its box. The dipole is the whole cell's, and is positive where its positive end is on top.", "in_order": [{"state": "the surface before the step", "is": "a minimum", "bonded_neighbours_Å": {"Ga2": "P3 2.37, Ga11 2.51, Ga10 2.51", "P3": "Ga2 2.37, Ga15 2.39, Ga14 2.39"}, "bader_charges_e": {"Ga2": 0.42, "P3": -0.79}, "gap_eV": {"r²SCAN+rVV10": 1.48, "HSE06-D3(BJ)": 1.94}, "band_edges_from_the_vacuum_eV": {"r²SCAN+rVV10": {"highest_filled": -4.89, "lowest_empty": -3.41}, "HSE06-D3(BJ)": {"highest_filled": -5.05, "lowest_empty": -3.11}}, "dipole_e_Å": -0.3}, {"state": "the arriving gas", "is": "a molecule of SiH₄", "lengths_Å": {"Si125–H126": 1.48}, "stiff_vibrations_per_cm": [2237, 2242, 2243, 2244], "bonded_neighbours_Å": {"Si125": "H128 1.48, H127 1.48, H126 1.48, H129 1.48", "H126": "Si125 1.48"}, "bader_charges_e": {"Si125": 2.77, "H126": -0.69}, "homo_lumo_gap_eV": {"r²SCAN+rVV10": 8.81, "HSE06-D3(BJ)": 9.0}}, {"state": "the path's start", "is": "a minimum", "energy_eV": -0.25, "lengths_Å": {"Si125–P3": 3.61, "H126–Ga2": 2.11, "Si125–H126": 1.51}, "stiff_vibrations_per_cm": [2049, 2225, 2261, 2274], "bonded_neighbours_Å": {"Ga2": "P3 2.39, Ga11 2.51, Ga10 2.51", "P3": "Ga15 2.38, Ga14 2.39, Ga2 2.39", "Si125": "H128 1.48, H127 1.48, H129 1.48, H126 1.51", "H126": "Si125 1.51"}, "bader_charges_e": {"Ga2": 0.45, "P3": -0.81, "Si125": 2.76, "H126": -0.69, "sum over the atoms from the gas": 0.01}, "gap_eV": {"r²SCAN+rVV10": 1.49, "HSE06-D3(BJ)": 1.95}, "dipole_e_Å": -0.07}, {"state": "the saddle", "is": "a saddle", "energy_eV": 0.34, "lengths_Å": {"Si125–P3": 2.52, "H126–Ga2": 1.7, "Si125–H126": 1.73}, "angles_deg": {"H126–Si125–P3": 80, "Si125–H126–Ga2": 122}, "imaginary_wavenumber_per_cm": 310, "stiff_vibrations_per_cm": [1576, 2082, 2136, 2222], "bonded_neighbours_Å": {"Ga2": "H126 1.70, P3 2.42, Ga11 2.51, Ga10 2.51, Si125 3.01", "P3": "Ga14 2.40, Ga15 2.40, Ga2 2.42, Si125 2.52", "Si125": "H127 1.48, H128 1.49, H129 1.50, H126 1.73, P3 2.52, Ga2 3.01", "H126": "Ga2 1.70, Si125 1.73"}, "bader_charges_e": {"Ga2": 0.51, "P3": -0.95, "Si125": 2.6, "H126": -0.56, "sum over the atoms from the gas": -0.02}, "gap_eV": {"r²SCAN+rVV10": 1.51, "HSE06-D3(BJ)": 1.97}, "dipole_e_Å": -0.46}, {"state": "the path's end", "is": "a minimum", "energy_eV": -0.91, "lengths_Å": {"Si125–P3": 2.23, "H126–Ga2": 1.56, "Si125–H126": 3.76}, "stiff_vibrations_per_cm": [1914, 2193, 2216, 2223], "bonded_neighbours_Å": {"Ga2": "H126 1.56, P3 2.51, Ga11 2.51, Ga10 2.52", "P3": "Si125 2.23, Ga15 2.43, Ga14 2.43, Ga2 2.51", "Si125": "H129 1.48, H127 1.48, H128 1.49, P3 2.23", "H126": "Ga2 1.56"}, "bader_charges_e": {"Ga2": 0.59, "P3": -1.19, "Si125": 2.65, "H126": -0.37, "sum over the atoms from the gas": 0.22}, "gap_eV": {"r²SCAN+rVV10": 1.48, "HSE06-D3(BJ)": 1.94}, "dipole_e_Å": -0.33}]}, "structures": {"about": "Positions in Å of the reacting groups and the atoms that hold them, with the vacuum along +z. The slab is periodic in its plane, so two bonded atoms may be printed a cell apart. The minima and saddles are r²SCAN+rVV10's.", "the path's start": "Ga2 7.75 6.75 14.79; P3 7.75 9.13 15.10; Ga10 5.63 5.82 13.79; Ga11 9.86 5.84 13.79; Ga14 5.94 9.54 13.61; Ga15 9.56 9.52 13.60; Si125 7.76 7.07 18.07; H126 7.76 6.22 16.83; H127 8.99 7.89 18.08; H128 6.54 7.89 18.09; H129 7.77 6.11 19.21", "the saddle": "Ga2 7.76 6.61 14.94; P3 7.75 9.03 14.95; Ga10 5.67 5.82 13.80; Ga11 9.85 5.84 13.79; Ga14 5.84 9.54 13.60; Ga15 9.67 9.53 13.59; Si125 7.65 8.36 17.38; H126 7.76 6.80 16.63; H127 9.06 8.70 17.68; H128 6.72 9.51 17.60; H129 7.18 7.47 18.50", "the path's end": "Ga2 7.75 6.49 15.24; P3 7.75 8.98 14.87; Ga10 5.77 5.83 13.83; Ga11 9.73 5.85 13.83; Ga14 5.79 9.54 13.55; Ga15 9.71 9.53 13.54; Si125 7.77 10.11 16.79; H126 7.75 6.35 16.79; H127 8.99 9.77 17.56; H128 7.76 11.57 16.53; H129 6.57 9.76 17.59"}, "run_times": ["relaxations with the learned potential PET-MAD and D3(BJ) (124 atoms): 48 s on 8 vCPUs (Intel Xeon).", "search for the step's paths with the learned potential PET-MAD and D3(BJ) (129 atoms): 1,969 s on 16 vCPUs (AMD EPYC).", "r²SCAN+rVV10 relaxation in our DFT code, with the learned potential PET-MAD choosing the steps, 4 runs (124 to 129 atoms): 87 to 275 s each on 16 vCPUs (AMD EPYC, Intel Xeon, Intel Xeon 6975P-C).", "r²SCAN+rVV10 single point in our DFT code, with a search for lower electronic states, 7 runs (124 to 129 atoms): 127 to 240 s each on 16 vCPUs (AMD EPYC, Intel Xeon).", "r²SCAN+rVV10 relaxation of a molecule in our DFT code, with the learned potential PET-MAD choosing the steps (5 atoms): 19 s on 8 vCPUs (AMD EPYC).", "r²SCAN+rVV10 single point of a molecule in our DFT code, with a search for lower electronic states (5 atoms): 20 s on 8 vCPUs (AMD EPYC).", "r²SCAN+rVV10 search for saddles and their ends in our DFT code, with the learned potential PET-MAD choosing the steps (129 atoms): 943 s on 16 vCPUs (AMD EPYC).", "rev-vdW-DF2 single point of a molecule in our DFT code, with a search for lower electronic states (5 atoms): 10 s on 8 vCPUs (AMD EPYC).", "RPBE single point of a molecule in our DFT code, with a search for lower electronic states (5 atoms): 6 s on 8 vCPUs (AMD EPYC).", "HSE06-D3(BJ) single point of a molecule in our DFT code, with a search for lower electronic states (5 atoms): 15 s on 8 vCPUs (AMD EPYC).", "ωB97M-V single point of a molecule in our DFT code, with a search for lower electronic states (5 atoms): 37 s on 8 vCPUs (AMD EPYC).", "rev-vdW-DF2 single point in our DFT code, with a search for lower electronic states (124 atoms): 208 s on 16 vCPUs (Intel Xeon).", "RPBE single point in our DFT code, with a search for lower electronic states (124 atoms): 66 s on 16 vCPUs (AMD EPYC).", "HSE06-D3(BJ) single point in our DFT code, with a search for lower electronic states (124 atoms): 825 s on 16 vCPUs (AMD EPYC).", "a run of our DFT code that needed more memory, 2 runs (124 to 129 atoms): 1,163 to 1,494 s each on 16 vCPUs (AMD EPYC).", "ωB97M-V single point in our DFT code, with a search for lower electronic states (124 atoms): 1,599 s on 32 vCPUs (AMD EPYC).", "rev-vdW-DF2 single points on 3 structures in our DFT code, with a search for lower electronic states (129 atoms): 660 s on 16 vCPUs (Intel Xeon).", "RPBE single points on 3 structures in our DFT code, with a search for lower electronic states (129 atoms): 263 s on 16 vCPUs (AMD EPYC).", "HSE06-D3(BJ) single points on 3 structures in our DFT code, with a search for lower electronic states (129 atoms): 4,869 s on 16 vCPUs (Intel Xeon).", "ωB97M-V single points on 3 structures in our DFT code, with a search for lower electronic states (129 atoms): 9,082 s on 32 vCPUs (Intel Xeon).", "r²SCAN+rVV10 force constants by finite differences in our DFT code, 4 runs (124 to 129 atoms): 514 to 2,020 s each on 16 vCPUs (AMD EPYC, Intel Xeon).", "r²SCAN+rVV10 force constants by finite differences in our DFT code (5 atoms): 48 s on 8 vCPUs (AMD EPYC)."]}